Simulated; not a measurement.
{"formula": "Ce3Al4Si6", "space_group": "P-3m1", "property": "a calculation that gave no result", "of": {"calculation": "the Raman spectrum"}, "method": {"name": "the Raman spectrum, for the crystal as relaxed in r²SCAN", "program": "dft"}, "notes": ["The remaining notes are on the crystal's structure and ground state.", "r²SCAN leaves the 4f electron of trivalent Ce at the Fermi level, which can make an insulator a metal. A partly filled 4f shell has several states in r²SCAN, and a calculation can end in one that is up to 0.1 eV per atom above the lowest.", "r²SCAN can give a metal moments that are too large, or that the real one lacks, and can choose the wrong order."], "caution": "The crystal's structure or ground state is in some doubt; see the notes after the results.", "structure": {"cell": {"a": 4.167, "c": 18.148}, "sites": [["Ce", "1a", 0, 0, 0], ["Ce", "2c", 0, 0, 0.3888], ["Al", "2d", "1/3", "2/3", 0.1413], ["Al", "2d", "1/3", "2/3", 0.7557], ["Si", "2d", "1/3", "2/3", 0.2813], ["Si", "2d", "1/3", "2/3", 0.5038], ["Si", "2d", "1/3", "2/3", 0.8964]], "relaxed_in": "r²SCAN", "starting_structure": "a calculated one from the Materials Project"}, "ground_state": {"method": "r²SCAN", "program": "dft", "energy_above_hull_meV_per_atom": 0, "magnetic_order": "ferromagnetic", "kind_of_order_is_decided_in_this_method": false}, "notes_on_the_results": {"notes": ["The electrons, or their response, did not reach self-consistency.", "The remaining notes are on the crystal's structure and ground state.", "The magnetic order is undecided, since the lowest states are too close to rank with confidence.", "A distortion to a lower symmetry shifts atoms by up to 0.01 Å, which is averaged out in the structure that is given."]}, "run_times": {"this_calculation": ["r²SCAN finite-difference Γ-point phonons with their ground state, with its SCF unconverged, 2 runs (13 atoms, 384 k-points, spin-polarised): 6.6 to 49 min each on 16 vCPUs (Intel Xeon)."]}}